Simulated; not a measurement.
{"formula": "CuRuO4", "space_group": "Pnc2", "property": "a calculation that gave no result", "of": {"calculation": "magnetocrystalline anisotropy", "settings": {"functional": "r2SCAN", "self-consistent": false}}, "method": {"name": "magnetocrystalline anisotropy, for the crystal as relaxed in r²SCAN+U (U = 3 eV on Cu)", "program": "dft"}, "notes": ["The remaining notes are on the crystal's structure and ground state.", "r²SCAN+U can choose the wrong magnetic order, or give one to a crystal that really has none."], "caution": "The crystal's structure or ground state is in some doubt; see the notes after the results.", "structure": {"cell": {"a": 4.905, "b": 4.399, "c": 5.629}, "sites": [["Cu", "2a", 0, 0, 0], ["Ru", "2b", 0.5, 0, 0.3195], ["O", "4c", 0.188, 0.2254, 0.2755], ["O", "4c", 0.3348, 0.7446, 0.5492]], "relaxed_in": "r²SCAN+U (U = 3 eV on Cu)", "starting_structure": "a calculated one from the Alexandria database"}, "ground_state": {"method": "r²SCAN+U", "program": "dft", "energy_above_hull_meV_per_atom": 54, "magnetic_order": "antiferromagnetic"}, "notes_on_the_results": {"notes": ["The anisotropy is not settled, since the spins' response to spin–orbit coupling comes out unstable. An unstable response may be the method's fault, or the calculated collinear order may be no minimum.", "The remaining notes are on the crystal's structure and ground state.", "The crystal comes out as a metal with its U, which suits insulators: a U favours moments, and an order of charges or orbitals that would open a gap can be missed.", "The ground state leaves out spin–orbit coupling, which is strong on Ru, and can change or remove the moments, and with them the order and any gap."]}, "run_times": {"this_calculation": ["r²SCAN single point with force-theorem magnetic anisotropy, stopped by an error, 3 runs (12 atoms, 450 k-points, spin-polarised): 2.0 to 6.9 min each on 16 vCPUs (AMD EPYC), summing to 11 min."]}}